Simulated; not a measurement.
{"material": "amorphous SiO₂/largely crystalline HfO₂ with an oxide layer of 50% Mo and 50% Y", "family": "dipole layers between amorphous silica and largely crystalline hafnia", "design": {"dopant": "Y", "codopant": "Mo", "share": 50}, "added_cations_1e14_per_cm2": {"Mo": 3.63, "Y": 3.63}, "method": "Learned potentials made this structure. NEP89 quenched the two films, and PET-MAD relaxed them, and then, with every mass set to 25 u, melted the middle of the stack at 5000 K, held it at 3200 K for 4.5 ps, cooled it to 1400 K in 9 ps and then to 100 K, and relaxed it. r²SCAN at 500 eV (PAW, Γ point, dipole correction) then relaxed it for up to 12 steps, towards 0.12 eV/Å. Atoms tagged 0 stayed where the potentials put them, and those tagged 2 moved as one body. The undoped stacks' and crystalline oxides' values were calculated beforehand in the DFT code, with the same PAW files. A threshold shift is the vacuum step of a blank, which is the same stack with a layer of HfO₂, less this stack's.", "check_against_measurements": "This method missed its check: for six elements, differences between mean shifts were 0.32 V off, where 0.25 was allowed and predicting no change gives 0.44. That supports a large change's direction, and not its size. The other quantities are unchecked. No measured shift was compared for Mo. Measured with Y alone, in other stacks: −0.14 V for 0.1 nm of its oxide, and −0.22 V for 0.7 nm (Zheng et al., IEEE Transactions on Electron Devices, 2022).", "limits": "There is no silicon channel, gate metal or fixed charge, and the layer was put at the interface by hand. The potentials have no explicit long-range electrostatics. PET-MAD's energies favour large dipoles more than r²SCAN's do, so it probably exaggerates differences between layers. The slab's free faces can set its gap. The melt's height is fixed by an assumed volume for each oxide, which the added thickness mostly repeats.", "note": "This is one small glass. Its step scatters from glass to glass by 0.6 to 1.2 V, depending on the layer, so only the mean of many is a prediction. A state's shares are as the DFT code divides it among the atoms, and another division would give other shares.", "zero_of_the_shifts": "The blank only adds HfO₂ to HfO₂, which should shift nothing, yet its vacuum step lies 0.26 ± 0.05 V from that of the stack with no layer, for an unknown cause. So the zero of these shifts is unsure by about that much, and those from the blank were mostly more negative than the measured ones. This layer's mean shift is negative from the blank and positive from the stack with no layer, so the calculation doesn't show which way it moves a threshold.", "threshold_shift_of_all_cells_V": {"mean": -0.226, "standard_error": 0.074, "cells": 128, "mean_from_the_stack_with_no_layer": 0.039}, "r2SCAN": {"vacuum_step_hafnia_less_silica_eV": -0.819, "slab_gap_eV": 2.178, "highest_filled_state_shares": {"O": 0.94, "Si": 0.01, "Hf": 0.04, "Y": 0.01, "Mo": 0.0}, "lowest_empty_state_shares": {"O": 0.38, "Si": 0.01, "Hf": 0.01, "Y": 0.02, "Mo": 0.58}, "threshold_shift_V": -0.74, "largest_force_left_eV_per_angstrom": 0.296, "dopants": {"Mo": {"effective_coordination_number": 4.03, "oxygen_bond_angstrom": 1.791, "share_of_its_oxygens_on_Si": 0.12, "share_of_its_oxygens_on_Hf": 0.41}, "Y": {"effective_coordination_number": 5.05, "oxygen_bond_angstrom": 2.231, "share_of_its_oxygens_on_Si": 0.1, "share_of_its_oxygens_on_Hf": 0.52}}, "Si_O_Si_bridges": 46, "oxygens_on_one_Si": 4, "O_O_bonds": 0}, "structure_from_the_learned_potentials": {"cell_angstrom": [10.5, 10.5, 30.0], "elements": "O O Si O O O O Si Si O O Si O O O Si O O Si Si Si O O Si O O O Si O O Si Si O O O O O Si Si O O O Si Si O O Si O O Si O O O O O O O O O Si O Si Si O O O O Si Si O O Si O Hf O Hf O Hf Hf O O Hf Hf O O O O Hf O O O O O O O Hf O Hf O Hf O Hf O O Hf O O Hf O O O Hf O Hf O O O O O Hf O O O Hf O O O O Hf Hf O Hf Hf Hf O O O Hf O O O O O Hf O Y O O Mo O O Mo O O O O O O O Mo O Y Y O Y O O O Mo O", "tags": "01110100010100111001001000001100110001001010111011101010000110101111011111221112112122221122211211111212211122222222111112111212122112122221122211111111111111111111111111", "positions_angstrom": [[2.293, 9.936, 7.184], [7.797, 0.78, 10.002], [4.619, 7.329, 11.931], [2.6, 5.33, 10.782], [10.026, 10.475, 7.39], [7.953, 9.099, 12.278], [7.614, 9.796, 6.081], [3.198, 8.731, 6.59], [0.568, 2.601, 8.658], [7.403, 0.452, 16.152], [9.346, 1.275, 5.293], [4.41, 10.3, 11.824], [1.461, 1.271, 8.665], [9.196, 4.045, 5.424], [5.441, 2.614, 11.992], [6.304, 6.155, 9.848], [6.603, 4.495, 13.302], [6.15, 9.936, 8.237], [1.002, 10.329, 8.084], [6.628, 3.714, 11.841], [3.392, 6.002, 7.466], [3.493, 7.612, 7.743], [4.43, 4.493, 15.558], [0.441, 7.893, 5.79], [5.853, 1.203, 6.275], [0.282, 7.858, 7.432], [1.754, 5.787, 7.533], [6.083, 5.442, 6.732], [7.512, 6.949, 10.632], [5.428, 0.019, 10.613], [0.398, 6.431, 8.242], [9.341, 2.633, 6.214], [6.35, 4.66, 10.547], [4.458, 1.346, 15.866], [2.081, 8.043, 5.518], [0.166, 2.857, 7.116], [4.703, 9.292, 6.108], [2.87, 4.25, 9.624], [6.062, 10.117, 6.62], [10.09, 9.16, 5.209], [3.08, 3.605, 12.683], [6.029, 2.026, 8.736], [2.601, 5.176, 12.41], [9.2, 10.286, 5.984], [1.226, 9.366, 9.4], [1.379, 3.868, 9.164], [9.26, 9.643, 11.543], [9.614, 5.577, 7.646], [9.552, 0.731, 11.78], [3.842, 2.554, 11.701], [9.815, 2.455, 9.696], [6.267, 6.156, 8.175], [3.76, 6.267, 12.8], [4.55, 5.86, 6.265], [3.339, 1.014, 11.757], [10.116, 6.56, 5.278], [7.469, 5.895, 5.959], [5.995, 3.833, 6.736], [8.076, 2.392, 7.193], [6.325, 0.56, 9.399], [3.854, 8.781, 11.838], [9.087, 5.544, 6.07], [8.805, 1.792, 10.753], [3.85, 4.76, 8.436], [9.266, 9.1, 9.989], [3.616, 2.954, 10.169], [4.932, 6.86, 10.396], [0.236, 8.415, 10.217], [6.465, 2.39, 7.218], [8.03, 2.928, 11.61], [0.381, 6.845, 9.798], [7.575, 7.48, 12.221], [6.357, 4.058, 21.159], [8.647, 6.717, 20.841], [4.685, 0.43, 22.782], [8.177, 1.692, 24.361], [7.737, 8.242, 16.992], [1.247, 8.747, 20.343], [1.166, 5.143, 20.442], [6.423, 2.843, 24.79], [1.447, 7.717, 15.548], [4.225, 6.376, 20.828], [9.923, 4.278, 23.258], [8.745, 1.779, 20.241], [4.685, 5.68, 22.776], [9.93, 0.402, 24.735], [1.174, 0.436, 22.777], [4.679, 6.94, 24.358], [1.113, 3.122, 20.105], [0.007, 6.969, 20.426], [9.933, 8.093, 24.788], [8.181, 8.408, 22.974], [4.682, 8.407, 22.969], [3.182, 4.433, 21.085], [2.347, 0.438, 14.038], [4.678, 1.692, 24.361], [3.95, 6.803, 17.235], [3.26, 4.928, 17.438], [9.78, 9.725, 15.655], [4.771, 9.907, 20.165], [4.242, 1.392, 19.93], [1.175, 1.693, 24.359], [0.997, 1.958, 17.413], [1.174, 3.16, 22.968], [1.176, 6.943, 24.354], [1.466, 8.387, 18.468], [5.157, 7.837, 19.875], [8.131, 10.208, 20.329], [6.434, 0.402, 24.732], [4.677, 3.154, 22.966], [2.927, 5.65, 24.72], [9.93, 9.53, 23.261], [8.173, 5.686, 22.777], [2.926, 4.273, 23.255], [8.175, 3.159, 22.97], [1.169, 5.683, 22.774], [2.322, 10.435, 16.514], [4.682, 5.256, 19.162], [6.716, 5.867, 16.103], [2.806, 1.069, 18.23], [9.962, 9.553, 21.09], [2.927, 8.09, 24.786], [3.046, 9.414, 21.108], [4.722, 3.331, 20.056], [9.638, 4.624, 21.035], [6.428, 5.65, 24.734], [9.336, 10.455, 18.365], [6.427, 8.092, 24.791], [2.64, 8.338, 16.909], [6.433, 9.526, 23.263], [8.185, 0.435, 22.779], [0.049, 1.809, 19.267], [8.015, 3.688, 19.962], [6.426, 4.277, 23.26], [6.786, 3.118, 15.909], [9.925, 2.844, 24.788], [2.927, 0.401, 24.728], [8.179, 6.94, 24.362], [2.926, 2.842, 24.786], [1.46, 0.376, 19.51], [6.703, 0.009, 18.852], [1.18, 8.41, 22.964], [9.924, 5.652, 24.73], [2.93, 9.526, 23.261], [1.234, 5.497, 13.127], [5.99, 1.513, 17.493], [5.032, 0.038, 13.349], [1.742, 4.198, 16.16], [3.897, 0.051, 14.815], [6.441, 3.066, 18.874], [9.828, 5.428, 16.062], [8.497, 9.807, 16.892], [6.022, 7.465, 12.728], [2.423, 6.915, 20.681], [9.523, 3.507, 18.234], [7.944, 8.207, 19.797], [1.618, 5.235, 18.503], [7.745, 5.656, 19.393], [3.773, 2.994, 18.1], [0.024, 3.938, 16.652], [4.187, 8.949, 15.434], [0.717, 0.88, 15.446], [6.333, 6.963, 18.229], [9.975, 2.787, 15.436], [0.016, 6.762, 14.258], [0.157, 8.715, 11.868], [8.632, 6.758, 13.158], [6.437, 9.792, 21.264], [6.139, 4.531, 15.151], [4.062, 9.967, 18.239]]}, "structure_after_r2SCAN": {"cell_angstrom": [10.5, 10.5, 30.0], "elements": "O O Si O O O O Si Si O O Si O O O Si O O Si Si Si O O Si O O O Si O O Si Si O O O O O Si Si O O O Si Si O O Si O O Si O O O O O O O O O Si O Si Si O O O O Si Si O O Si O Hf O Hf O Hf Hf O O Hf Hf O O O O Hf O O O O O O O Hf O Hf O Hf O Hf O O Hf O O Hf O O O Hf O Hf O O O O O Hf O O O Hf O O O O Hf Hf O Hf Hf Hf O O O Hf O O O O O Hf O Y O O Mo O O Mo O O O O O O O Mo O Y Y O Y O O O Mo O", "tags": "01110100010100111001001000001100110001001010111011101010000110101111011111221112112122221122211211111212211122222222111112111212122112122221122211111111111111111111111111", "positions_angstrom": [[2.293, 9.936, 7.184], [7.796, 0.728, 9.963], [4.595, 7.281, 11.926], [2.63, 5.317, 10.738], [10.026, 10.475, 7.39], [7.954, 9.017, 12.28], [7.614, 9.796, 6.081], [3.198, 8.731, 6.59], [0.568, 2.601, 8.658], [7.908, -0.112, 15.783], [9.346, 1.275, 5.293], [4.4, 10.252, 11.811], [1.461, 1.271, 8.665], [9.196, 4.045, 5.424], [5.439, 2.541, 11.886], [6.297, 6.124, 9.837], [6.627, 4.404, 13.153], [6.15, 9.936, 8.237], [1.002, 10.329, 8.084], [6.626, 3.63, 11.698], [3.392, 6.002, 7.466], [3.493, 7.612, 7.743], [4.561, 3.883, 15.356], [0.441, 7.893, 5.79], [5.853, 1.203, 6.275], [0.282, 7.858, 7.432], [1.754, 5.787, 7.533], [6.083, 5.442, 6.732], [7.502, 6.887, 10.638], [5.413, 0.004, 10.603], [0.398, 6.431, 8.242], [9.341, 2.633, 6.214], [6.338, 4.592, 10.434], [4.461, 0.639, 16.039], [2.081, 8.043, 5.518], [0.166, 2.857, 7.116], [4.703, 9.292, 6.108], [2.861, 4.221, 9.602], [6.062, 10.117, 6.62], [10.09, 9.16, 5.209], [3.11, 3.588, 12.623], [6.029, 2.026, 8.736], [2.566, 5.136, 12.364], [9.2, 10.286, 5.984], [1.216, 9.365, 9.393], [1.356, 3.879, 9.157], [9.241, 9.575, 11.529], [9.614, 5.577, 7.646], [9.525, 0.665, 11.755], [3.828, 2.514, 11.652], [9.819, 2.404, 9.677], [6.267, 6.156, 8.175], [3.707, 6.237, 12.78], [4.55, 5.86, 6.265], [3.338, 0.976, 11.785], [10.116, 6.56, 5.278], [7.469, 5.895, 5.959], [5.995, 3.833, 6.736], [8.076, 2.392, 7.193], [6.309, 0.554, 9.396], [3.836, 8.736, 11.794], [9.087, 5.544, 6.07], [8.815, 1.722, 10.718], [3.85, 4.76, 8.436], [9.247, 9.041, 9.969], [3.567, 2.886, 10.116], [4.93, 6.809, 10.396], [0.239, 8.402, 10.209], [6.465, 2.39, 7.218], [8.035, 2.873, 11.535], [0.394, 6.833, 9.794], [7.559, 7.403, 12.232], [6.561, 3.277, 20.858], [8.831, 5.97, 20.561], [4.859, -0.326, 22.474], [8.351, 0.936, 24.053], [7.697, 7.576, 16.662], [1.394, 7.998, 20.013], [1.327, 4.384, 20.152], [6.597, 2.087, 24.482], [1.7, 6.994, 15.369], [4.381, 5.621, 20.543], [10.097, 3.521, 22.951], [8.944, 1.004, 19.911], [4.858, 4.924, 22.469], [10.104, -0.355, 24.427], [1.348, -0.321, 22.47], [4.853, 6.183, 24.05], [1.301, 2.37, 19.897], [0.174, 6.222, 20.136], [10.107, 7.336, 24.48], [8.354, 7.652, 22.667], [4.856, 7.65, 22.662], [3.365, 3.686, 20.781], [2.345, -0.129, 13.92], [4.852, 0.936, 24.053], [4.143, 6.105, 17.049], [3.378, 4.245, 17.174], [9.938, 8.731, 15.471], [4.847, 9.126, 19.944], [4.588, 0.624, 19.507], [1.349, 0.936, 24.052], [1.256, 1.289, 17.188], [1.348, 2.403, 22.66], [1.35, 6.187, 24.047], [1.562, 7.608, 18.167], [5.369, 7.107, 19.712], [8.348, 9.464, 19.979], [6.608, -0.355, 24.425], [4.851, 2.398, 22.658], [3.101, 4.894, 24.412], [10.104, 8.773, 22.954], [8.347, 4.929, 22.47], [3.1, 3.517, 22.948], [8.349, 2.402, 22.662], [1.343, 4.927, 22.467], [2.426, 9.696, 16.298], [4.914, 4.553, 18.902], [6.93, 5.085, 16.067], [3.098, 0.377, 17.904], [10.127, 8.809, 20.78], [3.101, 7.334, 24.478], [3.172, 8.648, 20.851], [4.934, 2.605, 19.733], [9.82, 3.881, 20.758], [6.602, 4.894, 24.426], [9.721, 9.656, 18.057], [6.601, 7.335, 24.484], [2.861, 7.64, 16.714], [6.607, 8.769, 22.956], [8.359, -0.322, 22.472], [0.307, 1.042, 19.013], [8.234, 2.928, 19.666], [6.6, 3.52, 22.953], [6.886, 2.409, 15.36], [10.099, 2.088, 24.48], [3.101, -0.356, 24.42], [8.353, 6.184, 24.054], [3.1, 2.085, 24.478], [1.752, -0.363, 19.202], [7.196, -0.772, 18.235], [1.354, 7.653, 22.656], [10.098, 4.895, 24.422], [3.104, 8.769, 22.953], [1.149, 5.369, 12.992], [6.418, 0.871, 17.052], [5.042, -0.104, 13.34], [1.945, 3.536, 15.849], [3.878, -0.488, 14.738], [6.658, 2.356, 18.531], [10.006, 4.777, 15.946], [8.624, 9.058, 16.711], [5.999, 7.421, 12.719], [2.591, 6.164, 20.312], [9.727, 2.753, 18.015], [8.12, 7.451, 19.491], [1.655, 4.449, 18.179], [7.941, 4.904, 19.14], [3.852, 2.402, 17.936], [0.26, 3.29, 16.463], [4.252, 8.35, 15.046], [0.689, 0.103, 15.354], [6.52, 6.245, 18.035], [10.169, 2.119, 15.28], [-0.075, 6.437, 14.35], [0.165, 8.714, 11.841], [8.586, 6.633, 13.154], [6.621, 9.177, 20.889], [6.256, 3.967, 14.932], [4.167, 9.067, 18.04]]}, "run_times": ["melt and quench of 2 cells with the learned potential PET-MAD, 64 runs (170 atoms): 2,051 to 5,493 s each on 4 vCPUs (AMD EPYC, Intel Xeon).", "r²SCAN relaxation, 128 runs (170 atoms): 131 to 1,350 s each on 16 vCPUs (AMD EPYC, Intel Xeon).", "HSE06 single point, 4 runs (170 atoms): 487 to 845 s each on 16 vCPUs (AMD EPYC, Intel Xeon)."]}